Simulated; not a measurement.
{"formula": "KRuHCl6", "space_group": "P-1", "property": "refractive index and optical absorption", "method": {"name": "r²SCAN+rVV10 by independent particles, moved to HSE06's gap, without excitons, local fields, phonons or spin–orbit coupling", "program": "dft", "known_error": "We have no test on magnets, and in our tests on 54 other crystals with direct gaps over 1.2 eV, it missed the refractive index measured below the gap by 3% on average."}, "notes": ["The onsets share the error of HSE06's gap. In our one test on a magnet of a 4d or 5d metal HSE06's gap was about 2 eV wider than the measured one, and in 44 magnetic insulators of 3d metals it missed by 0.7 eV on average.", "The remaining notes are on the crystal's structure and ground state.", "Without a U, the gap in r²SCAN+rVV10 of a compound with moments on an open d shell can be several times too narrow.", "r²SCAN+rVV10 can choose the wrong magnetic order, or give one to a crystal that really has none."], "caution": "Some of these results are doubtful; see the notes after them.", "structure": {"cell": {"a": 5.946, "b": 5.917, "c": 6.153, "alpha": 102.38, "beta": 103.96, "gamma": 94.43}, "sites": [["K", "1a", 0, 0, 0], ["Ru", "1h", 0.5, 0.5, 0.5], ["H", "1g", 0, 0.5, 0.5], ["Cl", "2i", 0.1568, 0.3077, 0.5474], ["Cl", "2i", 0.2809, 0.5684, 0.163], ["Cl", "2i", 0.4365, 0.8513, 0.7158]], "relaxed_in": "r²SCAN+rVV10", "starting_structure": "a calculated one from the Alexandria database"}, "values": {"refractive_index_at_long_wavelengths": 2.12, "electronic_permittivity": 4.51, "refractive_index_at_589_nm": 1.83, "refractive_index_at_589_nm_by_polarisation": {"along b": 0.83, "at 7° from a": 2.22, "nearly perpendicular to the ab plane": 2.44}, "birefringence_at_long_wavelengths": 0.296, "birefringence_at_589_nm": 1.611, "abbe_number": null, "onset_of_direct_absorption_at_1_per_μm_eV": 1.71, "onset_above_band_gap_eV": 0.07, "onset_of_direct_absorption_at_10_per_μm_eV": 1.96, "direct_absorption_at_589_nm_per_μm": 5.5, "efficiency_of_an_ideal_solar_cell_0.5_μm_thick_by_direct_absorption_percent": 26.5}, "ground_state": {"method": "r²SCAN+rVV10", "program": "dft", "energy_above_hull_meV_per_atom": 44, "magnetic_order": "antiferromagnetic"}, "notes_on_the_results": {"notes": ["Every transition is moved up by 1.23 eV, which makes the least direct gap 1.71 eV, as in HSE06. The band gap in HSE06 is 1.64 eV, and without phonons nothing is absorbed between the two.", "The transition across r²SCAN+rVV10's least direct gap is forbidden or nearly so: its Kane energy 2|p|²/m is under 0.01 eV. No transition at that point up to 3.0 eV higher has a mean Kane energy of 1 eV.", "Some polarisation reaches 1 per μm at 1.71 eV, and at 1.95 eV all of them do, a spread of 0.24 eV. The first polarisation lies at 51° from c and the last at 23° from c, 74° apart.", "Up to 9 eV, the mean ε₂, smoothed by 0.1 eV, has 5 peaks, of which the lowest in energy and the most prominent are 1.8 at 2.0 eV, 3.4 at 3.2 eV, 3.4 at 5.4 eV and 3.6 at 7.3 eV.", "Light of 589 nm lies above the direct gap, so the index there is the real part of a complex one, which we haven't tested and which can change fast with the wavelength. The mean index doesn't rise from 656 nm to 486, where it is 2.33 and 2.31, so it has no Abbe number.", "The mean indices, the absorption, its onsets and the efficiency are from n and k averaged over the three principal polarisations, whose permittivities are the eigenvalues of the complex tensor. The electronic permittivity is the mean of those eigenvalues in the static limit, and so needn't be the mean index squared. At 589 nm the three polarisations have indices of 0.83, 2.22 and 2.44, and coefficients 4πk/λ of 15, 0.72 and 1.3 per μm. The onsets that are given for single polarisations are for linear ones, which needn't be these. Where the polarisations differ much, a real film or powder can be far from their mean, depending on its grains' size and orientation. Strong transitions at lower photon energies push at least one polarisation's ε₁ near or below zero there. Local fields and those transitions' lifetimes would move and weaken that resonance, so the values at this wavelength are only rough.", "Sunlight (AM1.5G) offers 24.3 mA/cm² above the band gap of 1.64 eV, of which a film 500 nm thick on a mirror, with no reflection at its front, absorbs 21.5 by direct transitions. With only the radiative loss of a perfect absorber with that gap, a film's efficiency would be 26.5%. That is as uncertain as the absorption near the edge.", "The shift exceeds the gap that it corrects, so the strength of the absorption near the edge is uncertain. Where that absorption is strong, the index is uncertain too, even at long wavelengths. In a magnet one shift for all transitions is crude, and those within an ion's own shell, which colour many such crystals, are missing.", "The remaining notes are on the crystal's structure and ground state.", "The ground state leaves out spin–orbit coupling, which is strong on Ru, and can change or remove the moments, and with them the order and any gap."]}, "run_times": {"this_property": ["HSE06 single point with band energies (18 atoms, 18 k-points, bands at 8 k-points, spin-polarised): 58 s on 16 vCPUs (Intel Xeon).", "r²SCAN+rVV10 single point with independent-particle optics (18 atoms, 100 k-points, 50-point k-mesh for the optics, 154 bands, k·p interpolation between the k-points, spin-polarised): 77 s on 16 vCPUs (Intel Xeon).", "r²SCAN+rVV10 single point with independent-particle optics (18 atoms, 100 k-points, 1 k-point for the optics, 33 empty bands, spin-polarised): 75 s on 16 vCPUs (Intel Xeon).", "Together these used 56 vCPU-minutes."]}}